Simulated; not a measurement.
{"formula": "Ca2Mg5Ag4", "space_group": "Fmmm", "property": "optical response and colour of a metal", "method": {"name": "r²SCAN", "program": "dft", "known_error": "In our tests on 21 metals, its reflectance near 633 nm missed the measured one by 4 percentage points in the median, but by 19 to 28 in copper, TiN and AuAl₂, and in an earlier test by 38 in VN."}, "notes": ["The spectrum is that of independent particles, without local fields or spin–orbit coupling. The free electrons' damping isn't calculated, but taken as 0.1 eV. The transitions between bands are smeared by 0.1 eV, and their lifetimes, which would smooth peaks and dips, are left out.", "A reflectance is a flat surface's at normal incidence, and the colour is that of its mirror reflection in daylight. They and ε are means over polarisations. The film is free-standing and has that mean ε, and the sunlight is AM1.5G. The sphere is far smaller than the wavelength, and a value for a range is a mean over photon energy.", "r²SCAN puts the filled d bands of Ag too high, so any transitions from them begin too low, in a true metal by some tenths of an eV.", "The lowest plasmon is taken as the first energy at which ε₁ rises through zero with an ε₂ under 2, or under 5 if that zero is sharp. The strongest peak of energy loss can lie far higher. Over 8 eV ε₁ often grazes zero, so the plasmon can be many eV wide, and another zero could have counted. Its energy hasn't been tested against measurement."], "structure": {"cell": {"a": 5.966, "b": 9.749, "c": 17.772}, "sites": [["Ca", "8i", 0, 0, 0.3711], ["Mg", "4a", 0, 0, 0], ["Mg", "8e", 0.25, 0.25, 0], ["Mg", "8f", 0.25, 0.25, 0.25], ["Ag", "16m", 0, 0.1563, 0.1292]], "relaxed_in": "r²SCAN", "starting_structure": "a calculated one from the Alexandria database"}, "values": {"unscreened_plasma_energy_of_free_electrons_eV": 5.02, "least_unscreened_plasma_energy_over_polarisations_eV": 4.56, "polarisation_of_plasmon_and_onset": "along c", "lowest_plasmon_eV": 9.0, "interband_onset_eV": null, "reflectance_percent": {"450 nm": 70, "550 nm": 75, "633 nm": 78, "650 nm": 78}, "permittivity_at_633_nm": {"ε1": -15, "ε2": 9.5}, "interband_ε2": {"0.5 eV": 97, "0.75 eV": 48, "1 eV": 29, "1.25 eV": 23, "1.5 eV": 17, "2 eV": 8.8, "3 eV": 4.6, "5 eV": 2.7}, "plasmonic_quality_−ε1/ε2_at_633_nm": 1.6, "colour_CIELAB": {"L*": 89, "a*": 0, "b*": 4, "C*": 4}, "sunlight_absorbed_by_an_opaque_piece_percent": 23, "daylight_through_a_10_nm_film_percent": 39, "width_of_hyperbolic_range_eV": 0.0, "absorption_of_a_small_sphere_in_water_um2_per_um3": {"400 to 700 nm": 26, "700 to 1350 nm": 3.3}, "mean_interband_ε2_from_800_to_2500_nm": 36}, "ground_state": {"method": "r²SCAN", "program": "dft", "energy_above_hull_meV_per_atom": 97, "magnetic_order": "none"}, "notes_on_the_results": {"notes": ["The free electrons' plasma energy is 5.02 eV (4.6 along a, 4.6 along b and 5.8 along c). The plasmon is given for light polarised along c, where the crystal conducts best. With the transitions between bands, the lowest plasmon lies at 9.00 eV, where that polarisation's ε₁ rises through zero and ε₂, with the free electrons' part, is 0.71.", "For light polarised along c, the ε₂ of the transitions between bands is already over 1 at 0.3 eV, the lowest energy that is looked at, so no onset is given. A clear window, in which it stays under 1 just above the plasmon, is looked for only where the plasmon lies under 5 eV.", "At 633 nm, by axis, ε is −14 + 10i along a, −14 + 11i along b and −18 + 7.0i along c. Depending on the polarisation, it reflects 75% along a, 74% along b and 85% along c, a contrast of 11 points.", "Between 0.5 and 5 eV, a small sphere of it in water absorbs with its most prominent peak at 4.31 eV, where its cross-section for each volume is 161 μm² per μm³ and ε is −2.7 + 2.4i. The sphere's plasmon needs ε₁ near −3.5 and a small ε₂."]}, "run_times": {"this_property": ["r²SCAN single point with independent-particle optics (11 atoms, 256 k-points, 158 bands, k·p interpolation between the k-points): 6.6 min on 4 vCPUs (Intel Xeon)."]}}